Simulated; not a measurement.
{"series": "Crystals in Pm-3m with 3 Sn and 1 X in the primitive cell: Hall coefficients", "what_changes": "the element X, and at times its site or the structure's type", "about": "These values are gathered from the members' own records, and the series may have further members that aren't given here. A pair of members is compared in the methods that have both. The methods disagree on it if two put it in opposite orders, each by more than any stated margin, and it's otherwise too close to tell if one is within that margin. Signs are counted likewise. A percentage is null where the mean size is within the margin. Agreement between methods doesn't show that they're right.", "quantities": [{"quantity": "the mean weak-field Hall coefficient at 295 K, for equal mean free paths, in 1e-10 m³/C", "methods_and_checks": ["Plane-wave PAW DFT, on perfect crystals at zero pressure, some of which may really be disordered, or stable only at another pressure or temperature. The main method is r²SCAN. Every method takes the main one's 0 K lattice. The transport is semiclassical, and the scattering isn't calculated: all states are assumed to have equal paths. The mean is a third of the Hall tensor's trace, and is negative for electrons. Our Hall coefficients missed their lab check, which was fixed beforehand for equal paths. In 15 nonmagnetic compounds at room temperature, two of them silicides and none an aluminide, the main method's differed from the measured ones by a median 59%, with one sign wrong, and 5 of 14 elements' signs were wrong too. For equal times the compounds' differed by 57%, with no sign wrong. With the phonons' own scattering they differed by 39%, with no sign wrong, in the 14 that gave a value. Most of the measurements are of films or were read off figures, and three doubtful ones were left out. Other studies of three of our worst misses, which we looked for only afterwards, differ from those used by up to tenfold and lie nearer to ours, so these figures may overstate our errors up to twofold."], "members": [{"member": "CaSn3 (Pm-3m)", "note": "Its lattice has imaginary harmonic phonons at 295 K in r²SCAN and RPBE, of up to 6.2i meV. Whether the real crystal keeps this structure wasn't calculated. In r²SCAN its bands' parts of the mean Hall coefficient for equal paths nearly cancel, so unequal scattering could change even its sign.", "r²SCAN": 3.56, "PBEsol": 2.65, "LAK": 2.93, "HSE06": 3.79, "r²SCAN with spin–orbit coupling": 3.61}, {"member": "YSn3 (Pm-3m)", "note": "The mean Hall coefficient's sign depends on the scattering: r²SCAN's for equal paths is the opposite of that for the phonons' own scattering in RPBE, and so may be wrong. In r²SCAN its bands' parts of the mean Hall coefficient for equal paths nearly cancel, so unequal scattering could change even its sign.", "r²SCAN": -0.47, "PBEsol": 0.208, "LAK": -0.598, "HSE06": -0.356, "r²SCAN with spin–orbit coupling": 0.803}, {"member": "LaSn3 (Pm-3m)", "r²SCAN": -0.887, "PBEsol": -0.241, "LAK": -0.86, "HSE06": -0.692, "r²SCAN with spin–orbit coupling": 0.786}], "agreement": {"margin": 0.05, "all methods": {"on_each_member's_sign": {"agree": 1, "disagree": 2}, "on_each_pair's_order": {"agree": 2, "disagree": 0, "too_close_to_tell": 1}}, "PBEsol against r²SCAN": {"on_each_member's_sign": {"agree": 2, "disagree": 1}, "on_each_pair's_order": {"agree": 3, "disagree": 0}, "mean_difference": 0.138, "mean_absolute_difference_as_percent_of_the_mean_size": 45.4, "mean_absolute_difference_in_changes_between_members_as_percent_of_their_mean_size": 35.7}, "LAK against r²SCAN": {"on_each_member's_sign": {"agree": 3, "disagree": 0}, "on_each_pair's_order": {"agree": 3, "disagree": 0}, "mean_difference": -0.244, "mean_absolute_difference_as_percent_of_the_mean_size": 16.0, "mean_absolute_difference_in_changes_between_members_as_percent_of_their_mean_size": 14.8}, "HSE06 against r²SCAN": {"on_each_member's_sign": {"agree": 3, "disagree": 0}, "on_each_pair's_order": {"agree": 3, "disagree": 0}, "mean_difference": 0.18, "mean_absolute_difference_as_percent_of_the_mean_size": 11.0, "mean_absolute_difference_in_changes_between_members_as_percent_of_their_mean_size": 2.6}, "r²SCAN with spin–orbit coupling against r²SCAN": {"on_each_member's_sign": {"agree": 1, "disagree": 2}, "on_each_pair's_order": {"agree": 2, "disagree": 0, "too_close_to_tell": 1}, "mean_difference": 0.999, "mean_absolute_difference_as_percent_of_the_mean_size": 60.9, "mean_absolute_difference_in_changes_between_members_as_percent_of_their_mean_size": 36.5}}}, {"quantity": "the mean weak-field Hall coefficient at 295 K, for equal relaxation times, in 1e-10 m³/C", "methods_and_checks": ["Plane-wave PAW DFT, on perfect crystals at zero pressure, some of which may really be disordered, or stable only at another pressure or temperature. The main method is r²SCAN. Every method takes the main one's 0 K lattice. The transport is semiclassical, and the scattering isn't calculated: all states are assumed to have equal times. The mean is a third of the Hall tensor's trace, and is negative for electrons. Our Hall coefficients missed their lab check, which was fixed beforehand for equal paths. In 15 nonmagnetic compounds at room temperature, two of them silicides and none an aluminide, the main method's differed from the measured ones by a median 59%, with one sign wrong, and 5 of 14 elements' signs were wrong too. For equal times the compounds' differed by 57%, with no sign wrong. With the phonons' own scattering they differed by 39%, with no sign wrong, in the 14 that gave a value. Most of the measurements are of films or were read off figures, and three doubtful ones were left out. Other studies of three of our worst misses, which we looked for only afterwards, differ from those used by up to tenfold and lie nearer to ours, so these figures may overstate our errors up to twofold."], "members": [{"member": "CaSn3 (Pm-3m)", "note": "Its lattice has imaginary harmonic phonons at 295 K in r²SCAN and RPBE, of up to 6.2i meV. Whether the real crystal keeps this structure wasn't calculated. In r²SCAN its bands' parts of the mean Hall coefficient for equal paths nearly cancel, so unequal scattering could change even its sign.", "r²SCAN": 4.3, "PBEsol": 3.32, "LAK": 3.61, "HSE06": 4.48, "r²SCAN with spin–orbit coupling": 3.48}, {"member": "YSn3 (Pm-3m)", "note": "The mean Hall coefficient's sign depends on the scattering: r²SCAN's for equal paths is the opposite of that for the phonons' own scattering in RPBE, and so may be wrong. In r²SCAN its bands' parts of the mean Hall coefficient for equal paths nearly cancel, so unequal scattering could change even its sign.", "r²SCAN": -0.295, "PBEsol": 0.121, "LAK": -0.416, "HSE06": -0.207, "r²SCAN with spin–orbit coupling": 0.53}, {"member": "LaSn3 (Pm-3m)", "r²SCAN": -0.578, "PBEsol": -0.284, "LAK": -0.574, "HSE06": -0.389, "r²SCAN with spin–orbit coupling": 0.402}], "agreement": {"margin": 0.05, "all methods": {"on_each_member's_sign": {"agree": 1, "disagree": 2}, "on_each_pair's_order": {"agree": 3, "disagree": 0}}, "PBEsol against r²SCAN": {"on_each_member's_sign": {"agree": 2, "disagree": 1}, "on_each_pair's_order": {"agree": 3, "disagree": 0}, "mean_difference": -0.09, "mean_absolute_difference_as_percent_of_the_mean_size": 32.7, "mean_absolute_difference_in_changes_between_members_as_percent_of_their_mean_size": 28.6}, "LAK against r²SCAN": {"on_each_member's_sign": {"agree": 3, "disagree": 0}, "on_each_pair's_order": {"agree": 3, "disagree": 0}, "mean_difference": -0.269, "mean_absolute_difference_as_percent_of_the_mean_size": 15.8, "mean_absolute_difference_in_changes_between_members_as_percent_of_their_mean_size": 14.2}, "HSE06 against r²SCAN": {"on_each_member's_sign": {"agree": 3, "disagree": 0}, "on_each_pair's_order": {"agree": 3, "disagree": 0}, "mean_difference": 0.152, "mean_absolute_difference_as_percent_of_the_mean_size": 8.8, "mean_absolute_difference_in_changes_between_members_as_percent_of_their_mean_size": 2.1}, "r²SCAN with spin–orbit coupling against r²SCAN": {"on_each_member's_sign": {"agree": 1, "disagree": 2}, "on_each_pair's_order": {"agree": 3, "disagree": 0}, "mean_difference": 0.328, "mean_absolute_difference_as_percent_of_the_mean_size": 50.7, "mean_absolute_difference_in_changes_between_members_as_percent_of_their_mean_size": 36.9}}}, {"quantity": "the mean weak-field Hall coefficient at 295 K, for the phonons' own scattering, in 1e-10 m³/C", "methods_and_checks": ["Plane-wave PAW DFT, on perfect crystals at zero pressure, some of which may really be disordered, or stable only at another pressure or temperature. The main method is r²SCAN. The linearised Boltzmann equation was solved at 295 K, at each functional's own 0 K lattice and without spin–orbit coupling, with harmonic phonons and their couplings from density-functional perturbation theory. It leaves out thermal expansion, anharmonicity, defects and all other scattering. The mean is a third of the Hall tensor's trace, and is negative for electrons. Our Hall coefficients missed their lab check, which was fixed beforehand for equal paths. In 15 nonmagnetic compounds at room temperature, two of them silicides and none an aluminide, the main method's differed from the measured ones by a median 59%, with one sign wrong, and 5 of 14 elements' signs were wrong too. For equal times the compounds' differed by 57%, with no sign wrong. With the phonons' own scattering they differed by 39%, with no sign wrong, in the 14 that gave a value. Most of the measurements are of films or were read off figures, and three doubtful ones were left out. Other studies of three of our worst misses, which we looked for only afterwards, differ from those used by up to tenfold and lie nearer to ours, so these figures may overstate our errors up to twofold."], "members": [{"member": "CaSn3 (Pm-3m)", "note": "Its lattice has imaginary harmonic phonons at 295 K in r²SCAN and RPBE, of up to 6.2i meV. Whether the real crystal keeps this structure wasn't calculated. There's no value in r²SCAN and RPBE.", "PBEsol": 4.58}, {"member": "YSn3 (Pm-3m)", "note": "In PBEsol and RPBE the program puts the Hall tensor's numerical error at over 5%. With the phonons' scattering, the methods disagree on the mean Hall coefficient's sign. In r²SCAN, PBEsol and RPBE the program warned that its phonons hadn't converged with their meshes.", "r²SCAN": -0.257, "PBEsol": 0.012, "RPBE": 0.065}, {"member": "LaSn3 (Pm-3m)", "note": "In r²SCAN, PBEsol and RPBE the program puts the Hall tensor's numerical error at over 5%.", "r²SCAN": -0.249, "PBEsol": -0.039, "RPBE": -0.05}], "agreement": {"margin": 0.05, "all methods": {"on_each_member's_sign": {"agree": 0, "disagree": 1, "too_close_to_tell": 1}, "on_each_pair's_order": {"agree": 0, "disagree": 0, "too_close_to_tell": 1}}, "r²SCAN against PBEsol": {"on_each_member's_sign": {"agree": 0, "disagree": 0, "too_close_to_tell": 2}, "on_each_pair's_order": {"agree": 0, "disagree": 0, "too_close_to_tell": 1}, "mean_difference": -0.239, "mean_absolute_difference_as_percent_of_the_mean_size": null, "mean_absolute_difference_in_changes_between_members_as_percent_of_their_mean_size": 115.7}, "RPBE against PBEsol": {"on_each_member's_sign": {"agree": 0, "disagree": 0, "too_close_to_tell": 2}, "on_each_pair's_order": {"agree": 1, "disagree": 0}, "mean_difference": 0.021, "mean_absolute_difference_as_percent_of_the_mean_size": null, "mean_absolute_difference_in_changes_between_members_as_percent_of_their_mean_size": 125.5}}}, {"quantity": "the transverse magnetoresistance at 295 K, in 10 T and for a path of 10 nm, in %", "methods_and_checks": ["Plane-wave PAW DFT, on perfect crystals at zero pressure, some of which may really be disordered, or stable only at another pressure or temperature. The main method is r²SCAN. Every method takes the main one's 0 K lattice. The transport is semiclassical, and the scattering isn't calculated: all states are assumed to have equal paths. It's a mean over three axes at right angles, and has no lab check."], "members": [{"member": "CaSn3 (Pm-3m)", "note": "Its lattice has imaginary harmonic phonons at 295 K in r²SCAN and RPBE, of up to 6.2i meV. Whether the real crystal keeps this structure wasn't calculated.", "r²SCAN": 7.3, "PBEsol": 7.6, "LAK": 6.7, "HSE06": 7.2, "r²SCAN with spin–orbit coupling": 6.9}, {"member": "YSn3 (Pm-3m)", "r²SCAN": 2.5, "PBEsol": 2.6, "LAK": 2.4, "HSE06": 2.5, "r²SCAN with spin–orbit coupling": 2.1}, {"member": "LaSn3 (Pm-3m)", "r²SCAN": 2.3, "PBEsol": 2.7, "LAK": 2.2, "HSE06": 2.5, "r²SCAN with spin–orbit coupling": 2.0}], "agreement": {"margin": 0.01, "all methods": {"on_each_member's_sign": {"agree": 3, "disagree": 0}, "on_each_pair's_order": {"agree": 2, "disagree": 1}}, "PBEsol against r²SCAN": {"on_each_member's_sign": {"agree": 3, "disagree": 0}, "on_each_pair's_order": {"agree": 2, "disagree": 1}, "mean_difference": 0.267, "mean_absolute_difference_as_percent_of_the_mean_size": 6.6, "mean_absolute_difference_in_changes_between_members_as_percent_of_their_mean_size": 6.0}, "LAK against r²SCAN": {"on_each_member's_sign": {"agree": 3, "disagree": 0}, "on_each_pair's_order": {"agree": 3, "disagree": 0}, "mean_difference": -0.267, "mean_absolute_difference_as_percent_of_the_mean_size": 6.6, "mean_absolute_difference_in_changes_between_members_as_percent_of_their_mean_size": 10.0}, "HSE06 against r²SCAN": {"on_each_member's_sign": {"agree": 3, "disagree": 0}, "on_each_pair's_order": {"agree": 2, "disagree": 0, "too_close_to_tell": 1}, "mean_difference": 0.0333, "mean_absolute_difference_as_percent_of_the_mean_size": 2.5, "mean_absolute_difference_in_changes_between_members_as_percent_of_their_mean_size": 6.0}, "r²SCAN with spin–orbit coupling against r²SCAN": {"on_each_member's_sign": {"agree": 3, "disagree": 0}, "on_each_pair's_order": {"agree": 3, "disagree": 0}, "mean_difference": -0.367, "mean_absolute_difference_as_percent_of_the_mean_size": 9.1, "mean_absolute_difference_in_changes_between_members_as_percent_of_their_mean_size": 2.0}}}]}